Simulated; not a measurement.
{"material": "HfW₂ on F-terminated diamond(001)", "family": "contacts to diamond", "design": {"semiconductor": "diamond", "face": "(001)", "contact": "HfW2", "termination": "F"}, "name": "HfW₂ on F-terminated diamond(001)", "semiconductor": "diamond", "semiconductor_face": "(001)", "contact": "HfW2", "contact_structure": "relaxed from COD 1538989", "contact_space_group": "Fd-3m", "spin": "none, so any magnetic order is left out", "terminating_element": "F", "segregated_element": null, "method": "Periodic cells of alternating semiconductor and contact, each with two interfaces and its own orientation of the contact, which takes the strain. The learned potential PET-MAD chose each cell's endings and arrangement. Our DFT code then relaxed all but the semiconductor's middle in r²SCAN (PAW, 480 eV). A barrier joins r²SCAN's Fermi level to the bulk's HSE06 band edges through the electrostatic potential in that middle, with spin–orbit coupling in the valence edge. It and the interface energy are means of the cell's two interfaces. The interface energy is against the bulk semiconductor and the strained contact, whose strain energy is the learned potential's, at the chemical potentials given, which are in the middle of any range that is left free, and against the pure element for any added atoms. That with no reservoir has each cell at the potentials that favour it least, of those that the two crystals allow. A relaxation has settled once its forces are under 0.12 eV/Å and the next step promises under 0.03 eV, or once they are under 0.35 eV/Å and two steps have gained under 0.03 eV.", "check_against_measurements": {"summary": "This method failed its comparison with measurements on such contacts. Against published hole barriers of 38 contacts on bare or terminated diamond, it was 0.62 eV off (root mean square), and 0.31 eV too high on average. The difference between two contacts or terminations was 0.66 eV off, which ties with the 0.67 eV of predicting none. Compounds and interface energies are unchecked. That comparison came before terminated faces were made to keep their order, and a rerun of most of those cases was no better. The calculated gap is 5.30 eV, against a measured 5.47 (as quoted by Baumann and Nemanich, Journal of Applied Physics 83, 2072, 1998). So these values are this method's, and aren't known to be a real contact's.", "properties": {}}, "notes": ["with one cell, the barrier is that of the arrangement found, and another search could give a different one", "the interface energy includes the added atoms' binding, against their own gas or crystal, so it can be negative", "every interface is clean and at 0 K; the search lets the outer 3 to 4 Å of each crystal mix, which for a reactive metal can take up most or all of the contact, as that may be only 11 Å thick", "the search is short and can miss the lowest arrangement, and the barriers have no image lowering or band bending", "the k-mesh is shifted to leave out the zone's centre, so states at a band's very edge aren't sampled; a negative barrier means that the Fermi level lies in the band, and its size is rough", "VASP supplied the band edges' small steps from the k-mesh to the true extrema, and the spin–orbit shift", "each face has one terminating atom for each of its outer atoms, and the search favoured arrangements that keep that layer on it under the contact"], "caution": "Some of these results are doubtful; see the notes after them.", "electron_barrier_eV": 0.78, "hole_barrier_eV": 4.52, "hse06_band_gap_eV": 5.3, "interface_energy_J_per_m2": -1.29, "interface_energy_with_no_reservoir_J_per_m2": -1.18, "values_are": "means over the cells", "cells_without_a_result": 0, "barrier_standard_error_eV": 0.24, "barrier_standard_error_is": "from the difference between a cell's two interfaces", "chemical_potentials_against_the_elements_eV": {"C": 0.0, "Hf": -0.25, "W": -0.12}, "cells": [{"contact_face": "(110)", "contact_strains_percent": [-0.4, -6.1], "area_angstrom2": 38.0, "formula": "C132F12Hf12W20", "electron_barrier_eV": 0.78, "hole_barrier_eV": 4.52, "interface_energy_J_per_m2": -1.29, "rough_electron_barriers_at_the_semiconductors_upper_and_lower_faces_from_the_field_in_its_middle_eV": [0.54, 1.02], "k_mesh": [6, 4, 1], "largest_force_eV_per_angstrom": 0.197, "relaxation_settled": false, "thickest_mixed_layer_angstrom": 0.0, "contact_atoms": 32, "contact_atoms_over_3.6_angstrom_from_the_semiconductors": 32, "structure_from_the_learned_potential": {"lattice_angstrom": [[5.035, 0.0, 0.0], [0.0, 7.553, 0.0], [1.321, 3.661, 39.212]], "species": ["W", "W", "Hf", "Hf", "W", "W", "Hf", "Hf", "W", "W", "F", "F", "F", "F", "F", "F", "C", "C", "C", "C", "C", "C", "C", "C", "C", "C", "C", "C", "C", "C", "C", "C", "C", "C", "C", "C", "C", "C", "C", "C", "C", "C", "C", "C", "C", "C", "C", "C", "C", "C", "C", "C", "C", "C", "C", "C", "C", "C", "C", "C", "C", "C", "C", "C", "C", "C", "C", "C", "C", "C", "C", "C", "C", "C", "C", "C", "C", "C", "C", "C", "C", "C", "C", "C", "C", "C", "C", "C", "C", "C", "C", "C", "C", "C", "C", "C", "C", "C", "C", "C", "C", "C", "C", "C", "C", "C", "C", "C", "C", "C", "C", "C", "C", "C", "C", "C", "C", "C", "C", "C", "C", "C", "C", "C", "C", "C", "C", "C", "C", "C", "C", "C", "C", "C", "C", "C", "C", "C", "C", "C", "C", "C", "C", "C", "C", "C", "C", "C", "F", "F", "F", "F", "F", "F", "Hf", "Hf", "W", "W", "W", "W", "Hf", "Hf", "W", "W", "W", "W", "Hf", "Hf", "W", "W", "W", "W", "Hf", "Hf", "W", "W"], "cartesian_positions_angstrom": [[1.186, 2.616, -15.273], [3.703, 2.616, -15.268], [4.961, 7.331, -15.269], [2.447, 5.449, -15.263], [2.456, 0.736, -13.848], [4.952, 4.495, -13.843], [4.962, 1.636, -12.692], [2.433, 3.585, -12.673], [1.192, 6.397, -12.631], [3.706, 6.382, -12.479], [1.264, 3.769, -10.11], [3.798, 1.256, -10.097], [3.804, 6.285, -10.111], [3.775, 3.765, -10.106], [1.241, 1.27, -10.086], [1.22, 6.305, -10.097], [3.325, 1.262, -8.796], [1.722, 3.776, -8.797], [1.71, 1.266, -8.789], [3.315, 6.294, -8.796], [1.71, 6.301, -8.8], [3.324, 3.775, -8.799], [3.7, -0.0, -8.021], [1.338, 5.041, -8.024], [1.332, 7.555, -8.014], [1.336, 2.525, -8.011], [3.702, 2.521, -8.019], [3.704, 5.034, -8.024], [5.036, 2.518, -7.202], [-0.003, -0.001, -7.204], [5.04, 5.039, -7.21], [2.518, 0.004, -7.03], [2.519, 5.031, -7.033], [2.521, 2.519, -7.028], [-0.0, 6.296, -6.278], [5.038, 3.779, -6.275], [-0.003, 1.258, -6.275], [2.516, 6.293, -6.179], [2.516, 1.261, -6.176], [2.518, 3.776, -6.174], [1.242, 6.295, -5.335], [3.79, 6.293, -5.34], [1.25, 3.782, -5.334], [3.786, 1.258, -5.34], [3.788, 3.779, -5.334], [1.246, 1.262, -5.34], [1.25, 5.038, -4.446], [1.245, 7.558, -4.45], [1.244, 2.521, -4.451], [3.787, 5.039, -4.447], [3.79, 7.553, -4.452], [3.791, 2.515, -4.45], [2.518, 0.0, -3.561], [2.518, 2.518, -3.561], [2.518, 5.036, -3.561], [0.0, 0.0, -3.561], [0.0, 2.518, -3.561], [0.0, 5.036, -3.561], [2.518, 1.259, -2.67], [2.518, 3.777, -2.67], [2.518, 6.294, -2.67], [0.0, 1.259, -2.67], [0.0, 3.777, -2.67], [5.036, 6.294, -2.67], [3.777, 6.294, -1.78], [3.777, 1.259, -1.78], [3.777, 3.777, -1.78], [1.259, 6.294, -1.78], [1.259, 1.259, -1.78], [1.259, 3.777, -1.78], [3.777, 7.553, -0.89], [3.777, 2.518, -0.89], [3.777, 5.036, -0.89], [1.259, 7.553, -0.89], [1.259, 2.518, -0.89], [1.259, 5.036, -0.89], [0.0, 5.036, 0.0], [0.0, 0.0, 0.0], [0.0, 2.518, 0.0], [2.518, 5.036, 0.0], [2.518, 0.0, 0.0], [2.518, 2.518, 0.0], [0.0, 6.294, 0.89], [0.0, 1.259, 0.89], [0.0, 3.777, 0.89], [2.518, 6.294, 0.89], [2.518, 1.259, 0.89], [2.518, 3.777, 0.89], [1.259, 3.777, 1.78], [1.259, 6.294, 1.78], [1.259, 1.259, 1.78], [3.777, 3.777, 1.78], [3.777, 6.294, 1.78], [3.777, 1.259, 1.78], [1.259, 5.036, 2.67], [1.259, 7.553, 2.67], [1.259, 2.518, 2.67], [3.777, 5.036, 2.67], [3.777, 7.553, 2.67], [3.777, 2.518, 2.67], [2.518, 2.518, 3.561], [2.518, 5.036, 3.561], [2.518, 0.0, 3.561], [5.036, 2.518, 3.561], [5.036, 5.036, 3.561], [5.036, 0.0, 3.561], [2.518, 6.295, 4.443], [2.518, 3.777, 4.445], [2.518, 1.258, 4.445], [-0.0, 3.778, 4.454], [5.035, 6.293, 4.452], [-0.001, 1.259, 4.455], [3.763, 3.772, 5.34], [1.272, 3.773, 5.337], [3.762, 6.289, 5.336], [1.272, 6.289, 5.334], [3.763, 1.254, 5.339], [1.272, 1.257, 5.338], [3.762, 7.546, 6.227], [3.762, 2.513, 6.231], [1.272, 7.548, 6.225], [1.272, 2.516, 6.228], [3.765, 5.033, 6.227], [1.27, 5.033, 6.225], [-0.002, 7.544, 7.063], [5.035, 2.514, 7.068], [-0.001, 5.034, 7.068], [2.518, -0.012, 7.167], [2.517, 2.51, 7.168], [2.518, 5.038, 7.168], [5.035, 3.776, 7.918], [5.035, 1.247, 7.916], [0.003, 6.292, 7.929], [2.522, 3.774, 8.087], [2.518, 1.25, 8.086], [2.521, 6.291, 8.102], [3.852, 3.771, 8.9], [1.189, 3.775, 8.902], [1.186, 1.251, 8.901], [3.847, 1.24, 8.908], [1.189, 6.289, 8.915], [3.853, 6.291, 8.917], [0.803, 2.514, 9.657], [4.234, 2.507, 9.649], [4.24, -0.006, 9.701], [0.814, 7.546, 9.698], [0.804, 5.026, 9.695], [4.222, 5.028, 9.697], [1.296, 2.5, 10.969], [1.28, -0.003, 10.985], [3.763, 2.523, 10.966], [3.761, 5.024, 10.988], [3.77, 0.024, 11.016], [1.271, 5.013, 11.01], [3.777, 1.569, 13.23], [1.238, 3.419, 13.231], [1.256, 0.541, 14.354], [3.753, 4.464, 14.363], [2.509, 2.498, 15.728], [5.025, 2.497, 15.731], [3.767, 7.237, 15.735], [1.245, 5.313, 15.736], [3.765, 4.403, 17.071], [1.249, 0.595, 17.074], [5.023, 6.276, 18.456], [2.506, 6.275, 18.456], [1.247, 3.443, 18.454], [3.765, 1.554, 18.455], [1.248, 0.616, 19.819], [3.766, 4.383, 19.819], [2.507, 2.499, 21.199], [5.024, 2.498, 21.2], [3.765, 7.221, 21.197], [1.247, 5.331, 21.196], [3.766, 4.392, 22.558], [1.248, 0.608, 22.561]]}, "structure_relaxed_in_r2scan": {"lattice_angstrom": [[5.035, 0.0, 0.0], [0.0, 7.553, 0.0], [1.305, 3.649, 41.378]], "species": ["W", "W", "Hf", "Hf", "W", "W", "Hf", "Hf", "W", "W", "F", "F", "F", "F", "F", "F", "C", "C", "C", "C", "C", "C", "C", "C", "C", "C", "C", "C", "C", "C", "C", "C", "C", "C", "C", "C", "C", "C", "C", "C", "C", "C", "C", "C", "C", "C", "C", "C", "C", "C", "C", "C", "C", "C", "C", "C", "C", "C", "C", "C", "C", "C", "C", "C", "C", "C", "C", "C", "C", "C", "C", "C", "C", "C", "C", "C", "C", "C", "C", "C", "C", "C", "C", "C", "C", "C", "C", "C", "C", "C", "C", "C", "C", "C", "C", "C", "C", "C", "C", "C", "C", "C", "C", "C", "C", "C", "C", "C", "C", "C", "C", "C", "C", "C", "C", "C", "C", "C", "C", "C", "C", "C", "C", "C", "C", "C", "C", "C", "C", "C", "C", "C", "C", "C", "C", "C", "C", "C", "C", "C", "C", "C", "C", "C", "C", "C", "C", "C", "F", "F", "F", "F", "F", "F", "Hf", "Hf", "W", "W", "W", "W", "Hf", "Hf", "W", "W", "W", "W", "Hf", "Hf", "W", "W", "W", "W", "Hf", "Hf", "W", "W"], "cartesian_positions_angstrom": [[1.217, 2.617, -16.662], [3.734, 2.62, -16.664], [4.992, 7.32, -16.652], [2.47, 5.469, -16.654], [2.474, 0.72, -15.277], [4.989, 4.516, -15.28], [5.001, 1.544, -14.056], [2.471, 3.694, -14.059], [1.195, 6.372, -13.922], [3.726, 6.424, -13.945], [1.251, 3.775, -10.095], [3.78, 1.258, -10.097], [3.79, 6.295, -10.089], [3.781, 3.776, -10.094], [1.256, 1.26, -10.096], [1.26, 6.295, -10.099], [3.329, 1.259, -8.828], [1.706, 3.776, -8.827], [1.708, 1.258, -8.828], [3.331, 6.296, -8.827], [1.708, 6.294, -8.832], [3.328, 3.776, -8.824], [3.698, 0.001, -8.02], [1.336, 5.035, -8.023], [1.337, 7.553, -8.023], [1.338, 2.517, -8.021], [3.699, 2.517, -8.02], [3.697, 5.036, -8.021], [5.037, 2.519, -7.209], [0.001, -0.002, -7.211], [5.034, 5.036, -7.213], [2.518, -0.0, -7.036], [2.517, 5.036, -7.036], [2.517, 2.519, -7.034], [0.0, 6.293, -6.283], [5.036, 3.779, -6.283], [-0.0, 1.258, -6.285], [2.518, 6.294, -6.181], [2.518, 1.259, -6.182], [2.517, 3.778, -6.181], [1.246, 6.295, -5.34], [3.79, 6.295, -5.34], [1.246, 3.775, -5.34], [3.79, 1.259, -5.341], [3.789, 3.776, -5.34], [1.246, 1.259, -5.342], [1.246, 5.035, -4.451], [1.246, 7.555, -4.451], [1.246, 2.516, -4.45], [3.79, 5.036, -4.451], [3.789, 7.554, -4.451], [3.789, 2.517, -4.45], [2.518, 0.0, -3.561], [2.518, 2.518, -3.561], [2.518, 5.036, -3.561], [0.0, 0.0, -3.561], [0.0, 2.518, -3.561], [0.0, 5.036, -3.561], [2.518, 1.259, -2.67], [2.518, 3.777, -2.67], [2.518, 6.294, -2.67], [0.0, 1.259, -2.67], [0.0, 3.777, -2.67], [5.036, 6.294, -2.67], [3.777, 6.294, -1.78], [3.777, 1.259, -1.78], [3.777, 3.777, -1.78], [1.259, 6.294, -1.78], [1.259, 1.259, -1.78], [1.259, 3.777, -1.78], [3.777, 7.553, -0.89], [3.777, 2.518, -0.89], [3.777, 5.036, -0.89], [1.259, 7.553, -0.89], [1.259, 2.518, -0.89], [1.259, 5.036, -0.89], [0.0, 5.036, 0.0], [0.0, 0.0, 0.0], [0.0, 2.518, 0.0], [2.518, 5.036, 0.0], [2.518, 0.0, 0.0], [2.518, 2.518, 0.0], [0.0, 6.294, 0.89], [0.0, 1.259, 0.89], [0.0, 3.777, 0.89], [2.518, 6.294, 0.89], [2.518, 1.259, 0.89], [2.518, 3.777, 0.89], [1.259, 3.777, 1.78], [1.259, 6.294, 1.78], [1.259, 1.259, 1.78], [3.777, 3.777, 1.78], [3.777, 6.294, 1.78], [3.777, 1.259, 1.78], [1.259, 5.036, 2.67], [1.259, 7.553, 2.67], [1.259, 2.518, 2.67], [3.777, 5.036, 2.67], [3.777, 7.553, 2.67], [3.777, 2.518, 2.67], [2.518, 2.518, 3.561], [2.518, 5.036, 3.561], [2.518, 0.0, 3.561], [5.036, 2.518, 3.561], [5.036, 5.036, 3.561], [5.036, 0.0, 3.561], [2.518, 6.294, 4.446], [2.518, 3.776, 4.446], [2.517, 1.259, 4.446], [-0.0, 3.777, 4.455], [5.035, 6.294, 4.455], [-0.001, 1.259, 4.455], [3.763, 3.777, 5.341], [1.272, 3.776, 5.34], [3.763, 6.294, 5.341], [1.273, 6.294, 5.341], [3.762, 1.258, 5.341], [1.272, 1.258, 5.34], [3.762, 7.552, 6.232], [3.762, 2.517, 6.23], [1.273, 7.553, 6.231], [1.273, 2.517, 6.23], [3.763, 5.036, 6.232], [1.273, 5.034, 6.23], [0.001, 7.552, 7.072], [5.035, 2.518, 7.071], [0.001, 5.035, 7.072], [2.517, -0.0, 7.176], [2.518, 2.518, 7.174], [2.518, 5.035, 7.176], [5.035, 3.776, 7.927], [5.036, 1.259, 7.926], [0.001, 6.294, 7.927], [2.517, 3.776, 8.102], [2.517, 1.26, 8.102], [2.52, 6.294, 8.103], [3.853, 3.775, 8.913], [1.18, 3.778, 8.914], [1.181, 1.258, 8.914], [3.854, 1.258, 8.913], [1.182, 6.294, 8.914], [3.856, 6.295, 8.916], [0.808, 2.519, 9.712], [4.227, 2.516, 9.713], [4.227, 0.002, 9.719], [0.811, 7.552, 9.721], [0.81, 5.037, 9.72], [4.225, 5.035, 9.719], [1.261, 2.522, 10.994], [1.267, -0.001, 10.989], [3.772, 2.516, 10.994], [3.77, 5.033, 10.987], [3.771, 0.002, 10.995], [1.267, 5.036, 10.996], [3.776, 1.563, 13.992], [1.265, 3.425, 13.991], [1.263, 0.47, 15.047], [3.779, 4.51, 15.043], [2.52, 2.492, 16.446], [5.037, 2.493, 16.444], [3.778, 7.255, 16.452], [1.262, 5.283, 16.452], [3.778, 4.401, 17.795], [1.26, 0.583, 17.793], [5.037, 6.268, 19.182], [2.519, 6.269, 19.182], [1.26, 3.43, 19.159], [3.778, 1.554, 19.159], [1.26, 0.597, 20.554], [3.778, 4.387, 20.555], [2.519, 2.492, 21.942], [5.037, 2.492, 21.944], [3.779, 7.216, 21.951], [1.261, 5.322, 21.952], [3.778, 4.394, 23.304], [1.261, 0.59, 23.304]]}}], "notes_on_the_results": {"notes": ["the relaxation of cell 1 stopped before it had settled, so those values aren't a fully relaxed interface's", "the search could add or remove atoms at the chemical potentials given, as if from a reservoir, and the interface energy includes what that gained; had the two crystals been their only source, with pure elements left over, the same cells would give −1.18 J/m², or less if those elements reacted in turn"]}, "run_times": ["structure search with the learned potential PET-MAD, 2 runs (99 to 176 atoms): 1,179 to 1,356 s each on 16 vCPUs (AMD EPYC).", "r²SCAN relaxation in our DFT code (176 atoms): 836 s on 16 vCPUs (AMD EPYC).", "r²SCAN single point in our DFT code (176 atoms): 955 s on 16 vCPUs (AMD EPYC)."]}